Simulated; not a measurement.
{"formula": "TlHgRuCl6", "space_group": "C2", "property": "band gap", "method": {"name": "HSE06, without phonons or spin–orbit coupling", "program": "dft", "known_error": "In our one test on a magnet of a 4d or 5d metal HSE06's gap was about 2 eV wider than the measured one, and in 44 magnetic insulators of 3d metals it missed by 0.7 eV on average."}, "notes": ["The least direct gap is taken within one spin.", "Spin–orbit coupling, which is left out, may narrow this gap.", "In our tests on 202 insulators with thallium, it took 0.15 eV off the gap in the median, and up to 1.0.", "HSE06's band edges were sought on its k-mesh, at points where the ground state's bands lie at or near their edges, and where its own levels pointed to a narrower gap. So a place that symmetry doesn't fix is usually taken from those bands, and is only rough.", "An atomic sphere holds only a third to three quarters of a 4d or 5d ion's spin.", "Coordinates of k are in the reciprocal axes of the conventional cell.", "The remaining notes are on the crystal's structure and ground state.", "The magnetic orders were compared without spin–orbit coupling, which is strong on Ru, and can change which is lowest.", "r²SCAN+rVV10 can choose the wrong magnetic order, or give one to a crystal that really has none."], "caution": "The crystal's structure or ground state is in some doubt; see the notes after the results.", "structure": {"cell": {"a": 14.079, "b": 10.878, "c": 6.899, "beta": 115.16}, "sites": [["Tl", "2a", 0, 0, 0], ["Tl", "2b", 0, 0.3792, 0.5], ["Hg", "4c", 0.2279, 0.7501, 0.6661], ["Ru", "4c", 0.2498, 0.0995, 0.8001], ["Cl", "4c", 0.1365, 0.1233, 0.4343], ["Cl", "4c", 0.1374, 0.5903, 0.8275], ["Cl", "4c", 0.1401, 0.2239, 0.8981], ["Cl", "4c", 0.1451, 0.4596, 0.2825], ["Cl", "4c", 0.1473, 0.9303, 0.8061], ["Cl", "4c", 0.15, 0.7627, 0.2429]], "relaxed_in": "r²SCAN+rVV10", "starting_structure": "a calculated one from the Alexandria database"}, "values": {"band_gap_eV": 1.62, "gap_type": "indirect, but nearly direct", "valence_top_at": "zone-boundary point k = (1, 0, −0.5)", "conduction_bottom_at": "near k = (0.25, 0, −0.5)", "least_direct_gap_eV": 1.64, "least_direct_gap_at": "zone-boundary point k = (1, 0, −0.5)", "band_gap_with_spin_orbit_eV": null, "sizes_of_the_largest_moments_within_atomic_spheres_μB": {"Ru": 0.75}}, "ground_state": {"method": "r²SCAN+rVV10", "program": "dft", "energy_above_hull_meV_per_atom": 47, "band_gap_eV": 0.32, "band_gap_with_spin_orbit_eV": 0.28, "magnetic_order": "ferromagnetic", "kind_of_order_is_decided_in_this_method": false}, "notes_on_the_results": {"notes": ["Both edges belong to the minority spin.", "HSE06 with spin–orbit coupling isn't set up here for magnets. The change that the coupling makes in r²SCAN+rVV10 would leave a gap of 1.58 eV, but what it does to this partly filled shell there needn't hold in HSE06.", "The remaining notes are on the crystal's structure and ground state.", "The crystal's relaxation began in space group P312 with 9 atoms in the primitive cell, and didn't keep that symmetry.", "The magnetic order is undecided, since an order that lay near or below parallel spins in rougher runs has no final run on this structure."]}, "run_times": {"this_property": ["HSE06 single point with band energies (18 atoms, 18 k-points, bands at 6 k-points, spin-polarised): 2.1 min on 16 vCPUs (AMD EPYC)."]}}